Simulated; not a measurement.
{"reaction": "[Ge(OH)₆]²⁻ + C₂H₅NO₂ ⇌ [Ge(C₂H₄NO₂)(OH)₅]²⁻ + H₂O", "what": "Exchange of hydroxide, oxide or water for C₂H₅NO₂, to give Ge(IV) with 1 × glycinate, at a net charge of −2", "ligand": {"name": "glycinate", "as_a_neutral_molecule": "C₂H₅NO₂", "SMILES_without_its_movable_protons,_and_with_its_donors_numbered": "[NH2:1]CC([O-:2])=[O:3]"}, "about": "An equilibrium in water at 25 °C and infinite dilution, of the sort that decides what wet etches, cleans and polishes dissolve and keep in solution. A complex here has one central atom, and is given in its lowest form found, with whatever number of bound waters that has. Ions and ligands are crossed to fill series, so many of these species would really precipitate, polymerise or react further, or form too slowly to be seen, and none of that is considered.", "series": ["Exchange of hydroxide, oxide or water for C₂H₅NO₂, to give M(IV) with 1 × glycinate, at a net charge of −2", "Exchange of hydroxide, oxide or water for L, with a charge of 0, to give Ge(IV) with 1 × L, at a net charge of −2", "Exchange of hydroxide, oxide or water for C₂H₅NO₂, to give Ge(IV) with n × glycinate, at a net charge of −2", "Exchange of hydroxide, oxide or water for C₂H₅NO₂, to give Ge(IV) with 1 × glycinate, at a net charge of q"], "method": {"solvent": "There are two models of the water, both inside a continuum. The fuller one gives each solute 12 explicit outer waters, beyond any that are bound to its centre. The other has no outer waters. The continuum has no hydrogen bonds, and hydrates small or highly charged ions too weakly, so without outer waters a reaction that neutralises charge is often too favourable by many powers of ten.", "structures": "The learned potential OrbMol-v2, with a cheap continuum and corrections from DFT, searched the number of bound waters, the donors, the protons' places, the shape and the conformation. The lowest forms were then relaxed in B3LYP-D4 by PySCF, in C-PCM water with SMD's radii, with def2-SVP on H to F, def2-TZVP on heavier atoms (less the main groups' f functions), and diffuse functions on N, chalcogens and halogens. They were ranked by their free energy in ωB97M-V, the main method, less 8 kJ/mol for each bound water, which is our estimate of its gain from outer waters. The lowest was given outer waters, as were any close second and any likely form with one or two more bound waters, which may last only among outer ones. The lowest of those was then taken, by that method and the potential's vibrations, or by DFT's own where those were in doubt. It's used in every method. The model with no outer waters uses the form from which that cluster was begun, which needn't be its own lowest. Except under its clusters, a species is described below as it is with no outer waters.", "outer_waters": "The learned potential searched about 250 arrangements of the outer waters on that form, and B3LYP-D4 relaxed the whole of the likeliest cluster in which the solute keeps its protons and ligands. Its vibrations are from one-sided differences of DFT's forces, less the potential's estimate of their anharmonic error. A solute X has the chemical potential of X(H₂O)₁₂, less that of (H₂O)₁₂ at a twelfth of the liquid's concentration. One minimum so stands for the liquid's many arrangements. Bound waters may come off as it relaxes, which leaves more than 12 outer ones, and those further ones are subtracted at water's own chemical potential. The solute's conformation isn't searched again among the waters, so it may keep an inner hydrogen bond that they would really open. A free ligand, or an ion with only water's ligands, usually has the mean of two or three independent searches. Any CCSD(T) value with outer waters is ωB97M-V's, plus what CCSD(T) changes in the reaction without them, in which each proton is for this counted as H₃O⁺ less H₂O. There is none if a species has another form among the waters.", "free_energies": "All methods share the terms for nuclear motion: a rigid rotor with B3LYP-D4's unscaled harmonic vibrations, from differences of its forces, with Grimme's free-rotor entropy for modes under about 100 cm⁻¹. Small imaginary wavenumbers, which waters' nearly free turns often give, count as real. The terms include the spin's multiplicity and the symmetry number, which for a complex and its clusters is that of its donors on the nearest ideal polyhedron, halved if it's chiral and its ligand isn't. A linear complex has the whole molecule's, if that is larger. Other forms, conformers and orbital degeneracy aren't counted. Solutes are at 1 mol/L, and water is the pure liquid.", "energies": "Final energies are single points by PySCF, in the def2-TZVPD basis with density fitting, in SMD's continuum of water at 25 °C, with SMD18's radii for Br and I and at least 2 Å for each metal. Elements past Kr have def2's scalar-relativistic core potentials, and there is no other relativity, no spin–orbit coupling and no counterpoise correction. The second continuum is C-PCM, with 1.2 times the van der Waals radii (1.32 Å for H, and at least 2.4 Å for metals) and no surface tensions. The values in a vacuum are on the same structures. There most ions with two or more negative charges don't bind their last electrons, which only the basis holds in. CCSD(T) is a composite estimate of its basis limit in a vacuum, with ωB97M-V's solvation energy added: Hartree–Fock in quadruple zeta, MP2's correlation extrapolated from triple and quadruple zeta (both by PySCF), and Psi4's DLPNO-CCSD(T) less its local MP2 in triple zeta, with its normal cut-offs, but for a tight one on pairs and looser ones on triples. The bases are jun-cc-pV(n+d)Z for H, B to F and Al to Cl, cc-pwCVnZ for the d block, and aug-cc-pwCVnZ less its highest diffuse shell for the heavier p block, with core potentials from Cu on. The d block's outer cores and the heavier p block's d shells are correlated, and other cores are frozen. On 14 small reactions of ours, the local approximation was 0.014 eV (0.6% of their mean size) from canonical CCSD(T) on average, and at most 0.04 eV (3%), and bound every complex a little too weakly.", "water": "With outer waters, a water molecule's chemical potential is the step from (H₂O)₁₂ to (H₂O)₁₃, by the means of about 16 searches of each. Without them, it's that of one molecule in the continuum, at 55.34 mol/L.", "properties": "Charges, spins and Wiberg's bond orders are of ωB97M-V's orbitals in SMD, in intrinsic atomic orbitals that are built on the free atoms' Hartree–Fock orbitals. The frontier levels are that calculation's too, where the lowest empty one is often a diffuse state, and the dipole is about the centre of mass.", "tests": "Of 464 species that were searched again with twice the starts, 13 came out over 14 kJ/mol lower with outer waters, which is 2.5 powers of ten in a constant, and 13 as much higher. The largest fall was 25 kJ/mol. Of 925 searches of outer waters on ions that had several, 1 ended over 25 kJ/mol above their middle one, or the lower of two. Such a stray is left out, but wouldn't be noticed in a complex with a ligand, which nearly always has only one. In 189 reactions with no outer waters, ωB97M-V/def2-QZVPPD was 2.9 kJ/mol from the main method on average (4.2% of their free energies' mean size). In 189 reactions with no outer waters, ωB97M-V by Psi4 was 0.9 kJ/mol from the main method on average (1.3% of their free energies' mean size).", "runs": "The runs below include those on rival forms, whose warnings needn't apply to the forms that are used."}, "results": [{"model": "with 12 outer waters", "equation": "[Ge(OH)₆]²⁻ + C₂H₅NO₂ ⇌ [Ge(C₂H₄NO₂)(OH)₅]²⁻ + H₂O", "known_error": "We found too few measured constants of this sort to check it. As a rough guide, this is the check of our binding constants. Against 553 binding constants that were measured, or follow from measured constants, ωB97M-V's values with 12 outer waters were 2.5 powers of ten off on average (50% of their mean size), with a mean error of +1.8.", "scatter": "Independent searches of one solute's outer waters scatter by about 6 kJ/mol, which here is a standard deviation of about 1.3 in the value.", "log₁₀ K of exchange": {"ωB97M-V": 1.4, "PBE0-D3(BJ)": 0.9, "r²SCAN-D4": -0.3, "CCSD(T)": 2.1}, "agreement": "The 4 methods differ in sign, and span 2.4, or 171% of ωB97M-V's value. They share the structures and the model of the water, whose errors aren't in that spread."}, {"model": "with no outer waters", "equation": "[Ge(OH)₆]²⁻ + C₂H₅NO₂ ⇌ [Ge(C₂H₄NO₂)(OH)₅]²⁻ + H₂O", "known_error": "We found too few measured constants of this sort to check it. As a rough guide, this is the check of our binding constants. Against 553 binding constants that were measured, or follow from measured constants, ωB97M-V's values with no outer waters were 9.3 powers of ten off on average (185% of their mean size), with a mean error of +9.3.", "log₁₀ K of exchange": {"ωB97M-V": 5.2, "PBE0-D3(BJ)": 5.3, "r²SCAN-D4": 4.6, "LC-ωPBE-D3(BJ)": 5.2, "CCSD(T)": 5.8}, "agreement": "The 5 methods agree in sign, and span 1.2, or 23% of ωB97M-V's value. They share the structures and the model of the water, whose errors aren't in that spread.", "in_another_continuum": {"ωB97M-V in C-PCM": 9.1}}], "free_energy's_parts_kJ_per_mol": {"ωB97M-V energy in a vacuum": -287.3, "ωB97M-V SMD solvation": 242.9, "B3LYP-D4 nuclear motion, with spin and symmetry": 14.9, "total with no outer waters": -29.5, "ωB97M-V change to the model with outer waters": 21.3, "total with 12 outer waters": -8.1}, "species": [{"species": "[Ge(OH)₆]²⁻", "spin": "singlet", "coordination_number": 6, "shape": "octahedral", "bonds_to_the_centre": [{"donor": "OH", "B3LYP-D4_lengths_Å": [1.923, 1.923, 1.924, 1.924, 1.924, 1.924], "ωB97M-V_bond_orders": [0.54, 0.54, 0.54, 0.54, 0.54, 0.54]}], "ωB97M-V_charges_e": {"Ge": 1.64, "OH, on average": -0.61}, "most_positive_proton": {"on": "O", "ωB97M-V_charge_e": 0.369, "B3LYP-D4_bond_length_Å": 0.968}, "ωB97M-V_levels_eV": {"highest filled": -9.726, "lowest empty": 0.835}, "ωB97M-V_dipole_D": 0.03, "ωB97M-V_SMD_solvation_energy_kJ_per_mol": -951.3, "CCSD_T1_diagnostic": 0.0153, "B3LYP-D4_zero_point_energy_kJ_per_mol": 206.8, "B3LYP-D4_symmetric_stretch_of_the_bonds_to_the_centre_cm⁻¹": 544, "symmetry_number": 24, "searched": {"relaxations by the learned potential": 264, "constitutions ranked by DFT": 7, "forms that DFT began to relax": 6}, "its_clusters_with_outer_waters": [{"hydrogen_bonds_given_to_the_outer_waters": 4, "hydrogen_bonds_taken_from_them": 10, "ωB97M-V_charge_on_them_e": -0.78, "B3LYP-D4_bonds_to_the_centre_Å": {"OH": [1.905, 1.908, 1.915, 1.922, 1.926, 1.935]}, "ωB97M-V_chemical_potential_less_that_with_no_outer_waters_kJ_per_mol": -42.0}, {"hydrogen_bonds_given_to_the_outer_waters": 4, "hydrogen_bonds_taken_from_them": 10, "ωB97M-V_charge_on_them_e": -0.8, "B3LYP-D4_bonds_to_the_centre_Å": {"OH": [1.906, 1.907, 1.912, 1.922, 1.925, 1.933]}, "ωB97M-V_chemical_potential_less_that_with_no_outer_waters_kJ_per_mol": -44.6}, {"hydrogen_bonds_given_to_the_outer_waters": 2, "hydrogen_bonds_taken_from_them": 10, "ωB97M-V_charge_on_them_e": -0.8, "B3LYP-D4_bonds_to_the_centre_Å": {"OH": [1.903, 1.911, 1.911, 1.919, 1.929, 1.93]}, "ωB97M-V_chemical_potential_less_that_with_no_outer_waters_kJ_per_mol": -47.6}]}, {"species": "C₂H₅NO₂", "spin": "singlet", "the_ligands'_movable_protons_are_on": {"amine N": 1}, "most_positive_proton": {"on": "N", "ωB97M-V_charge_e": 0.39, "B3LYP-D4_bond_length_Å": 1.029}, "ωB97M-V_most_negative_donor's_charge_e": -0.76, "ωB97M-V_levels_eV": {"highest filled": -9.966, "lowest empty": 1.012}, "ωB97M-V_dipole_D": 15.44, "ωB97M-V_SMD_solvation_energy_kJ_per_mol": -195.6, "CCSD_T1_diagnostic": 0.016, "B3LYP-D4_zero_point_energy_kJ_per_mol": 213.5, "symmetry_number": 1, "searched": {"relaxations by the learned potential": 264, "constitutions ranked by DFT": 4, "forms that DFT began to relax": 11}, "its_clusters_with_outer_waters": [{"hydrogen_bonds_given_to_the_outer_waters": 3, "hydrogen_bonds_taken_from_them": 3, "ωB97M-V_charge_on_them_e": -0.06, "ωB97M-V_chemical_potential_less_that_with_no_outer_waters_kJ_per_mol": -8.4}, {"hydrogen_bonds_given_to_the_outer_waters": 2, "hydrogen_bonds_taken_from_them": 3, "ωB97M-V_charge_on_them_e": -0.11, "ωB97M-V_chemical_potential_less_that_with_no_outer_waters_kJ_per_mol": -5.4}, {"hydrogen_bonds_given_to_the_outer_waters": 3, "hydrogen_bonds_taken_from_them": 5, "ωB97M-V_charge_on_them_e": -0.12, "ωB97M-V_chemical_potential_less_that_with_no_outer_waters_kJ_per_mol": -6.4}]}, {"species": "[Ge(C₂H₄NO₂)(OH)₅]²⁻", "spin": "singlet", "coordination_number": 6, "shape": "octahedral", "opposite_each_other": ["OH and OH", "OH and OH", "OH and amine N of C₂H₄NO₂"], "bonds_to_the_centre": [{"donor": "amine N of C₂H₄NO₂", "B3LYP-D4_lengths_Å": [2.196], "ωB97M-V_bond_orders": [0.35]}, {"donor": "OH", "B3LYP-D4_lengths_Å": [1.886, 1.892, 1.893, 1.901, 1.905], "ωB97M-V_bond_orders": [0.59, 0.58, 0.58, 0.57, 0.56]}], "ωB97M-V_charges_e": {"Ge": 1.64, "C₂H₄NO₂": -0.7, "OH, on average": -0.59}, "most_positive_proton": {"on": "O", "ωB97M-V_charge_e": 0.377, "B3LYP-D4_bond_length_Å": 0.968}, "ωB97M-V_levels_eV": {"highest filled": -9.672, "lowest empty": 0.864}, "ωB97M-V_dipole_D": 10.18, "ωB97M-V_SMD_solvation_energy_kJ_per_mol": -873.2, "CCSD_T1_diagnostic": 0.0151, "B3LYP-D4_zero_point_energy_kJ_per_mol": 359.8, "symmetry_number": 4, "searched": {"relaxations by the learned potential": 352, "constitutions ranked by DFT": 24, "forms that DFT began to relax": 11}, "B3LYP-D4_harmonic_wavenumbers_cm⁻¹": "50 64 117 142 154 168 183 200 207 220 249 254 269 279 288 297 307 312 357 432 487 512 532 537 560 576 588 614 716 837 858 870 882 901 969 1072 1090 1125 1181 1301 1362 1415 1459 1559 1583 3039 3132 3478 3552 3567 3809 3810 3812 3814", "B3LYP-D4_atoms_Å": "Ge 0.000 0.000 0.000; N 0.630 0.867 -1.917; C 1.767 0.315 -2.666; C 3.127 0.640 -2.040; O 3.179 1.531 -1.146; O 4.117 0.011 -2.500; H 0.780 1.867 -1.761; H -0.215 0.793 -2.486; H 1.657 -0.774 -2.746; H 1.786 0.719 -3.694; O 1.158 1.241 0.823; O -0.649 -0.621 1.666; O -1.049 -1.191 -1.054; O -1.416 1.265 -0.105; O 1.402 -1.268 -0.082; H 1.893 1.426 0.204; H -0.065 -1.334 1.961; H -1.931 -0.807 -1.165; H -1.128 2.066 0.356; H 1.109 -2.016 -0.622", "its_clusters_with_outer_waters": [{"hydrogen_bonds_given_to_the_outer_waters": 4, "hydrogen_bonds_taken_from_them": 11, "ωB97M-V_charge_on_them_e": -0.79, "B3LYP-D4_bonds_to_the_centre_Å": {"amine N of C₂H₄NO₂": [2.119], "OH": [1.892, 1.894, 1.904, 1.908, 1.909]}, "ωB97M-V_chemical_potential_less_that_with_no_outer_waters_kJ_per_mol": -39.2}], "the_first_cluster's_B3LYP-D4_atoms_Å": "Ge 0.000 0.000 0.000; N 0.362 0.870 -1.898; C 1.360 0.260 -2.787; C 2.780 0.339 -2.237; O 3.064 1.257 -1.422; O 3.606 -0.505 -2.692; H 0.593 1.856 -1.742; H -0.542 0.868 -2.377; H 1.086 -0.784 -2.965; H 1.365 0.775 -3.763; O 1.215 1.274 0.724; O -0.439 -0.679 1.729; O -1.127 -1.214 -0.947; O -1.452 1.208 0.136; O 1.460 -1.185 -0.203; H 1.915 1.429 0.058; H 0.286 -1.246 2.048; H -1.775 -1.600 -0.331; H -1.205 1.958 0.702; H 1.177 -1.978 -0.682; O -2.439 -0.332 -3.166; H -1.992 -0.727 -2.376; H -2.752 0.534 -2.827; O 2.234 -2.018 2.253; H 2.521 -1.144 2.602; H 2.034 -1.803 1.305; O -0.125 3.226 2.034; H -0.483 2.634 2.727; H 0.483 2.625 1.534; O 4.822 0.731 0.706; H 4.230 0.892 -0.063; H 4.230 0.750 1.483; O 2.542 -2.881 -3.521; H 2.386 -2.811 -4.474; H 2.945 -2.011 -3.266; O 2.825 0.659 2.778; H 2.439 1.008 3.612; H 2.165 0.890 2.068; O -2.708 -2.087 1.419; H -1.890 -1.570 1.652; H -3.436 -1.456 1.523; O 0.163 -3.390 -2.057; H -0.320 -2.577 -1.776; H 0.924 -3.104 -2.607; O -2.965 2.106 -1.860; H -2.408 1.784 -1.091; H -3.860 2.199 -1.502; O 6.279 -0.175 -2.289; H 5.302 -0.281 -2.419; H 6.668 -0.441 -3.135; O 1.453 1.512 5.056; H 1.508 2.471 5.184; H 0.572 1.362 4.631; O -0.874 1.060 3.692; H -0.741 0.388 2.959; H -1.709 0.830 4.124"}], "run_times": ["a search by a learned potential (OrbMol-v2, with a cheap continuum), with single points by B3LYP-D4 in C-PCM water in PySCF, 4 runs (3 to 13 atoms): 18 to 113 s each on 8 vCPUs (AMD EPYC, Intel Xeon).", "relaxation of the likeliest forms by B3LYP-D4 in C-PCM water, in PySCF, 3 runs (13 to 20 atoms): 127 to 634 s each on 8 vCPUs (AMD EPYC, Intel Xeon).", "a search by a learned potential (OrbMol-v2, with a cheap continuum), with single points and forces by B3LYP-D4 in C-PCM water in PySCF, 3 runs (13 to 23 atoms): 103 to 482 s each on 8 vCPUs (AMD EPYC, Intel Xeon).", "relaxation of the likeliest forms by B3LYP-D4 in C-PCM water, in PySCF, 3 runs (3 to 10 atoms): 17 to 198 s each on 4 vCPUs (AMD EPYC).", "vibrations by B3LYP-D4 in C-PCM water, in PySCF, 2 runs (3 to 10 atoms): 5 to 87 s each on 4 vCPUs (AMD EPYC).", "def2-TZVPD single points in PySCF, in four functionals in SMD water, and in ωB97M-V also in C-PCM and a vacuum, 10 runs (3 to 20 atoms): 11 to 739 s each on 4 vCPUs (AMD EPYC, Intel Xeon).", "vibrations by B3LYP-D4 in C-PCM water, in PySCF, 2 runs (13 to 20 atoms): 119 to 407 s each on 16 vCPUs (AMD EPYC, Intel Xeon).", "a search of outer waters by a learned potential (OrbMol-v2, with a cheap continuum), 7 runs (46 to 56 atoms): 730 to 1,175 s each on 32 vCPUs (AMD EPYC).", "relaxation with outer waters by B3LYP-D4 in C-PCM water, in PySCF, 7 runs (46 to 56 atoms): 357 to 1,554 s each on 16 vCPUs (AMD EPYC, Intel Xeon).", "vibrations with outer waters by B3LYP-D4 in C-PCM water, in PySCF, 12 runs (46 to 56 atoms): 1,299 to 2,010 s each on 32 vCPUs (AMD EPYC, Intel Xeon).", "def2-TZVPD single points in PySCF, in three functionals in SMD water, 6 runs (46 to 49 atoms): 569 to 946 s each on 16 vCPUs (AMD EPYC).", "def2-TZVPD single points in PySCF, in three functionals in SMD water (56 atoms): 692 s on 32 vCPUs (AMD EPYC)."]}